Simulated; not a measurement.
{"material": "Al(001) on Nb₂C(01−11) (anti-CdI₂ structure)", "family": "metal films on ceramics with which they would react", "design": {"metal": "Al(001)", "substrate": "Nb2C(01-11)"}, "interface": "Al(001) on Nb₂C(01−11) (anti-CdI₂ structure)", "metal_structure": "fcc", "model": "A clean film on a clean face, at 0 K. It is strained to a common cell with at least six of its atoms to a layer, and never to a smaller one or a multiple of that, even where the two lattices match, so it usually meets the face at many different sites. The work of adhesion is the work to part them, or twice the metal's surface energy if that is less. The contact angle follows from it by the Young–Dupré equation.", "method": "r²SCAN+rVV10 with PAW at 450 eV, in the DFT code. The learned potential PET-MAD searched for the face's reconstruction and the film's placing, and DFT relaxed the lowest that it found, with the ceramic's lower half held and the film's outer layers rigid. There is no dipole correction. Each material's crystal and surface energy, and an insulator's band edges, were calculated once beforehand, and aren't among this design's timed runs.", "check_against_measurements": {"summary": "This method failed its check. On 45 pairs that would react, changes in the work of adhesion were 1.3 J/m² from those of liquid drops, mostly read at second hand, where 0.45 was allowed and predicting none gives 0.94. Under half of the large changes had the right sign. The drops' works were divided by 0.78, for temperature. A real drop lies on the products of its reaction, while this film lies on the unreacted crystal. The angle was not scored, and the height and any barrier are unchecked.", "properties": {}}, "caution": "Some of these results are doubtful; see the notes after them.", "work_of_adhesion_J_per_m2": 2.39, "work_to_part_J_per_m2": 3.12, "work_to_part_before_sides_relax_J_per_m2": 3.85, "work_to_part_by_PET_MAD_J_per_m2": 2.86, "given_back_as_sides_relax_J_per_m2": {"film": 0.57, "ceramic": 0.16}, "contact_angle_degrees": 0, "metal_surface_energy_J_per_m2": 1.2, "ceramic_surface_energy_mean_of_both_faces_J_per_m2": 2.74, "first_layer_above_highest_ceramic_atom_angstrom": 1.94, "first_layer_to_nearest_ceramic_atom": {"Al–Nb": {"least_angstrom": 2.72, "mean_angstrom": 2.8, "film_atoms": 9, "film_atoms_near_the_least": 9, "near_means_within_angstrom": 0.35}, "Al–C": {"least_angstrom": 2.07, "mean_angstrom": 2.93, "film_atoms": 9, "film_atoms_near_the_least": 4, "near_means_within_angstrom": 0.35}}, "in_the_top_angstrom_of_a_cell_of_the_bare_face": "1 C and 2 Nb", "area_angstrom2": 70.8, "film_principal_strains": [0.0224, -0.033], "angle_as_laid_between_film_shortest_in_plane_bond_and_face_shortest_repeat_degrees": 27.4, "k_mesh": [4, 2, 1], "crystals": ["Nb₂C is indexed in P-3m1, with a = 3.127 Å, c = 4.972 Å, as DFT relaxed it. It started from the Materials Project's entry mp-2318, which PET-MAD relaxed first."], "structure_relaxed_by_PET_MAD": {"cell_angstrom": [[6.254, 0.0, 0.0], [-3.127, 11.323, 0.0], [0.0, 0.0, 26.831]], "elements": ["Nb", "Nb", "Nb", "Nb", "C", "C", "C", "C", "Nb", "Nb", "Nb", "Nb", "Nb", "Nb", "Nb", "Nb", "C", "C", "C", "C", "Nb", "Nb", "Nb", "Nb", "Nb", "Nb", "Nb", "Nb", "C", "C", "C", "C", "Nb", "Nb", "Nb", "Nb", "Nb", "Nb", "Nb", "Nb", "C", "C", "C", "C", "Nb", "Nb", "Nb", "Nb", "Al", "Al", "Al", "Al", "Al", "Al", "Al", "Al", "Al", "Al", "Al", "Al", "Al", "Al", "Al", "Al", "Al", "Al", "Al", "Al", "Al", "Al", "Al", "Al", "Al", "Al", "Al", "Al", "Al", "Al", "Al", "Al", "Al", "Al", "Al", "Al"], "positions_angstrom": [[1.563, 1.067, 5.521], [-0.0, 6.728, 5.521], [4.69, 1.067, 5.521], [3.126, 6.728, 5.521], [-0.0, 2.538, 5.5], [-1.564, 8.199, 5.5], [3.127, 2.538, 5.5], [1.563, 8.199, 5.5], [1.564, 4.019, 5.826], [0.0, 9.68, 5.826], [4.691, 4.019, 5.826], [3.127, 9.68, 5.826], [0.0, 2.35, 7.8], [-1.563, 8.012, 7.8], [3.127, 2.35, 7.8], [1.564, 8.012, 7.8], [1.564, 3.886, 7.972], [0.0, 9.547, 7.972], [4.69, 3.886, 7.972], [3.127, 9.547, 7.972], [-0.0, 5.413, 8.168], [-1.564, 11.075, 8.168], [3.127, 5.413, 8.168], [1.564, 11.075, 8.168], [1.565, 3.662, 10.166], [-0.001, 9.312, 10.172], [4.693, 3.661, 10.168], [3.125, 9.315, 10.165], [0.002, 5.186, 10.367], [-1.566, 10.841, 10.349], [3.128, 5.191, 10.359], [1.558, 10.843, 10.346], [-0.005, 1.044, 10.493], [-1.561, 6.706, 10.534], [3.121, 1.044, 10.494], [1.563, 6.705, 10.535], [-0.002, 4.986, 12.55], [-1.576, 10.672, 12.524], [3.132, 4.96, 12.545], [1.562, 10.677, 12.523], [-0.012, 0.852, 12.662], [-1.555, 6.491, 12.724], [3.113, 0.847, 12.66], [1.569, 6.495, 12.721], [1.548, 2.332, 12.928], [0.011, 7.971, 13.098], [4.674, 2.335, 12.914], [3.139, 7.986, 12.938], [6.325, 7.727, 15.819], [4.532, 6.053, 14.787], [7.946, 5.954, 14.752], [4.542, 9.477, 14.98], [1.83, 9.476, 14.973], [3.137, 12.042, 14.754], [6.29, 11.825, 14.711], [3.028, 14.931, 14.995], [6.211, 14.72, 15.022], [8.402, 7.012, 17.318], [6.02, 5.537, 17.188], [3.536, 4.613, 17.317], [7.035, 9.654, 17.43], [4.448, 8.403, 17.446], [5.678, 12.096, 17.308], [3.174, 10.904, 17.212], [4.338, 14.537, 17.292], [1.826, 13.428, 17.107], [6.49, 7.717, 19.336], [4.059, 6.459, 19.336], [7.88, 5.201, 19.336], [5.101, 10.233, 19.336], [2.669, 8.975, 19.336], [3.711, 12.75, 19.336], [7.533, 11.492, 19.336], [2.321, 15.266, 19.336], [6.143, 14.008, 19.336], [8.402, 7.088, 21.331], [5.969, 5.83, 21.331], [3.537, 4.572, 21.331], [7.012, 9.604, 21.331], [4.58, 8.346, 21.331], [5.622, 12.12, 21.331], [3.19, 10.862, 21.331], [4.232, 14.637, 21.331], [1.8, 13.379, 21.331]]}, "structure_relaxed_by_DFT": {"cell_angstrom": [[6.254, 0.0, 0.0], [-3.127, 11.323, 0.0], [0.0, 0.0, 26.831]], "elements": ["Nb", "Nb", "Nb", "Nb", "C", "C", "C", "C", "Nb", "Nb", "Nb", "Nb", "Nb", "Nb", "Nb", "Nb", "C", "C", "C", "C", "Nb", "Nb", "Nb", "Nb", "Nb", "Nb", "Nb", "Nb", "C", "C", "C", "C", "Nb", "Nb", "Nb", "Nb", "Nb", "Nb", "Nb", "Nb", "C", "C", "C", "C", "Nb", "Nb", "Nb", "Nb", "Al", "Al", "Al", "Al", "Al", "Al", "Al", "Al", "Al", "Al", "Al", "Al", "Al", "Al", "Al", "Al", "Al", "Al", "Al", "Al", "Al", "Al", "Al", "Al", "Al", "Al", "Al", "Al", "Al", "Al", "Al", "Al", "Al", "Al", "Al", "Al"], "positions_angstrom": [[1.563, 1.067, 5.521], [-0.0, 6.728, 5.521], [4.69, 1.067, 5.521], [3.126, 6.728, 5.521], [-0.0, 2.538, 5.5], [-1.564, 8.199, 5.5], [3.127, 2.538, 5.5], [1.563, 8.199, 5.5], [1.564, 4.019, 5.826], [0.0, 9.68, 5.826], [4.691, 4.019, 5.826], [3.127, 9.68, 5.826], [0.0, 2.35, 7.8], [-1.563, 8.012, 7.8], [3.127, 2.35, 7.8], [1.564, 8.012, 7.8], [1.564, 3.886, 7.972], [0.0, 9.547, 7.972], [4.69, 3.886, 7.972], [3.127, 9.547, 7.972], [0.0, 5.413, 8.168], [-1.564, 11.075, 8.168], [3.127, 5.413, 8.168], [1.564, 11.075, 8.168], [1.563, 3.683, 10.165], [-0.001, 9.331, 10.168], [4.693, 3.681, 10.165], [3.126, 9.336, 10.164], [0.006, 5.214, 10.358], [-1.564, 10.867, 10.34], [3.133, 5.215, 10.35], [1.567, 10.869, 10.335], [0.005, 1.082, 10.5], [-1.548, 6.741, 10.54], [3.13, 1.077, 10.498], [1.568, 6.741, 10.537], [0.01, 5.048, 12.529], [-1.568, 10.729, 12.506], [3.145, 5.027, 12.523], [1.567, 10.733, 12.494], [0.001, 0.908, 12.645], [-1.536, 6.554, 12.712], [3.124, 0.904, 12.638], [1.581, 6.553, 12.699], [1.56, 2.395, 12.872], [0.028, 8.05, 12.999], [4.687, 2.4, 12.868], [3.151, 8.044, 12.902], [6.35, 7.772, 15.709], [4.531, 6.08, 14.757], [7.959, 5.961, 14.708], [4.574, 9.531, 14.953], [1.876, 9.514, 14.933], [3.158, 12.097, 14.722], [6.334, 11.864, 14.675], [3.033, 14.969, 14.962], [6.197, 14.728, 14.989], [8.391, 7.035, 17.247], [5.958, 5.664, 17.179], [3.525, 4.592, 17.269], [6.994, 9.68, 17.341], [4.468, 8.387, 17.369], [5.636, 12.118, 17.244], [3.169, 10.893, 17.162], [4.283, 14.6, 17.251], [1.806, 13.409, 16.964], [6.482, 7.711, 19.257], [4.05, 6.453, 19.257], [7.872, 5.195, 19.257], [5.093, 10.228, 19.257], [2.66, 8.969, 19.257], [3.703, 12.744, 19.257], [7.525, 11.486, 19.257], [2.313, 15.26, 19.257], [6.135, 14.002, 19.257], [8.393, 7.082, 21.252], [5.961, 5.824, 21.252], [3.529, 4.566, 21.252], [7.004, 9.598, 21.252], [4.572, 8.34, 21.252], [5.614, 12.115, 21.252], [3.182, 10.856, 21.252], [4.224, 14.631, 21.252], [1.792, 13.373, 21.252]]}, "work_of_adhesion_is_capped": "The calculated work to part is larger than the metal's own work of cohesion, so the work of adhesion is the latter. The work to part is the interface's, and a margin of under about 0.1 J/m² doesn't settle which would break first.", "notes_on_the_results": {"warnings": ["The first layer's atoms have moved sideways against one another by 0.8 Å in rms, so that layer has turned or rearranged under the rest of the film, and the results are for that structure. In PET-MAD this placing takes 2.86 J/m² to part, against a median of 2.86 for all 16.", "By PET-MAD's energies of known phases, these two would react, by 0.24 eV an atom. This is their contact before any new phase has grown."]}, "run_times": ["search of a film's placings with PET-MAD (84 atoms): 104 s on 16 vCPUs (AMD EPYC).", "r²SCAN+rVV10 relaxation of a slab, 5 runs (36 to 84 atoms): 37 to 480 s each on 16 vCPUs (Intel Xeon)."]}